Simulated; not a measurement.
{"material": "amorphous SiO₂/largely crystalline HfO₂ with an oxide layer of 75% Al and 25% Ca", "family": "dipole layers between amorphous silica and largely crystalline hafnia", "design": {"dopant": "Ca", "codopant": "Al", "share": 75}, "added_cations_1e14_per_cm2": {"Al": 5.44, "Ca": 1.81}, "method": "Learned potentials made this structure. NEP89 quenched the two films, and PET-MAD relaxed them, and then, with every mass set to 25 u, melted the middle of the stack at 5000 K, held it at 3200 K for 4.5 ps, cooled it to 1400 K in 9 ps and then to 100 K, and relaxed it. r²SCAN at 500 eV (PAW, Γ point, dipole correction) then relaxed it for up to 12 steps, towards 0.12 eV/Å. Atoms tagged 0 stayed where the potentials put them, and those tagged 2 moved as one body. The undoped stacks' and crystalline oxides' values were calculated beforehand in the DFT code, with the same PAW files. A threshold shift is the vacuum step of a blank, which is the same stack with a layer of HfO₂, less this stack's.", "check_against_measurements": "This method missed its check: for six elements, differences between mean shifts were 0.32 V off, where 0.25 was allowed and predicting no change gives 0.44. That supports a large change's direction, and not its size. The other quantities are unchecked. Measured with Al alone, in other stacks: +40 mV for each 10¹⁴/cm² (Suarez-Segovia et al., IEEE Electron Device Letters), and +0.12 V for 0.56 nm of its oxide (Zheng et al., IEEE Transactions on Electron Devices, 2022). No measured shift was compared for Ca.", "limits": "There is no silicon channel, gate metal or fixed charge, and the layer was put at the interface by hand. The potentials have no explicit long-range electrostatics. PET-MAD's energies favour large dipoles more than r²SCAN's do, so it probably exaggerates differences between layers. The slab's free faces can set its gap. The melt's height is fixed by an assumed volume for each oxide, which the added thickness mostly repeats.", "note": "This is one small glass. Its step scatters from glass to glass by 0.6 to 1.2 V, depending on the layer, so only the mean of many is a prediction. A state's shares are as the DFT code divides it among the atoms, and another division would give other shares.", "zero_of_the_shifts": "The blank only adds HfO₂ to HfO₂, which should shift nothing, yet its vacuum step lies 0.26 ± 0.05 V from that of the stack with no layer, for an unknown cause. So the zero of these shifts is unsure by about that much, and those from the blank were mostly more negative than the measured ones. This layer's mean shift is negative from the blank and positive from the stack with no layer, so the calculation doesn't show which way it moves a threshold.", "threshold_shift_of_all_cells_V": {"mean": -0.211, "standard_error": 0.076, "cells": 126, "mean_from_the_stack_with_no_layer": 0.06}, "r2SCAN": {"vacuum_step_hafnia_less_silica_eV": -2.738, "slab_gap_eV": 1.941, "highest_filled_state_shares": {"O": 0.95, "Si": 0.05, "Hf": 0.0, "Al": 0.0, "Ca": 0.0}, "lowest_empty_state_shares": {"O": 0.52, "Si": 0.0, "Hf": 0.45, "Al": 0.02, "Ca": 0.01}, "threshold_shift_V": 1.154, "largest_force_left_eV_per_angstrom": 0.059, "dopants": {"Al": {"effective_coordination_number": 3.95, "oxygen_bond_angstrom": 1.769, "share_of_its_oxygens_on_Si": 0.35, "share_of_its_oxygens_on_Hf": 0.65}, "Ca": {"effective_coordination_number": 4.8, "oxygen_bond_angstrom": 2.324, "share_of_its_oxygens_on_Si": 0.3, "share_of_its_oxygens_on_Hf": 0.6}}, "Si_O_Si_bridges": 45, "oxygens_on_one_Si": 7, "O_O_bonds": 0}, "structure_from_the_learned_potentials": {"cell_angstrom": [10.5, 10.5, 29.0], "elements": "O O Si O O O O Si O O O Si O O O Si O Si Si O O O O O O O Si O Si Si O O O Si O O Si O Si O Si O O O O Si O O Si O Si O O O O Si O O Si O O Si Si O O Si Si O Si Si O O O Hf O Hf O Hf Hf Hf Hf Hf O O O O O Hf O O O O O O O Hf O Hf O Hf O Hf O O Hf O Hf O Hf O O O Hf O O O O Hf O O O O O Hf O Hf Hf O O O Hf O Hf O O O O Hf O Hf O O O O Al Al O O Al Ca Al O O O O Al O O O Ca O Al O", "tags": "0111011001111001111101001101100101010000011001100000110001111011000011011112221212222212111212112221222111221211112221221212112112111111222221211111111111111111111", "positions_angstrom": [[8.967, 6.445, 8.498], [1.179, 10.433, 12.378], [4.16, 4.677, 14.727], [5.204, 6.764, 10.012], [9.405, 0.626, 8.384], [9.511, 1.138, 13.666], [9.512, 4.654, 10.699], [9.169, 3.607, 6.629], [5.308, 5.463, 5.67], [7.412, 1.162, 15.22], [5.585, 9.789, 11.615], [5.02, 8.804, 12.763], [3.392, 8.998, 12.655], [7.286, 8.563, 8.262], [1.901, 3.538, 7.911], [10.482, 1.035, 12.271], [7.35, 0.272, 9.983], [2.142, 4.212, 9.474], [8.928, 10.473, 9.751], [2.702, 9.672, 10.116], [4.008, 9.13, 7.751], [3.669, 4.834, 9.538], [6.119, 5.39, 8.103], [0.86, 5.498, 9.171], [3.446, 1.014, 11.786], [7.23, 0.847, 12.587], [3.455, 10.267, 8.746], [0.33, 2.533, 11.945], [2.646, 10.125, 11.694], [6.698, 5.622, 6.551], [3.082, 10.198, 5.589], [9.576, 0.533, 11.078], [2.336, 0.606, 7.922], [6.396, 0.652, 11.224], [7.866, 4.524, 6.204], [2.707, 4.999, 14.176], [9.377, 0.523, 6.757], [7.292, 7.122, 6.195], [1.704, 3.716, 6.308], [3.676, 7.601, 5.455], [1.979, 0.696, 6.327], [3.79, 3.471, 15.834], [5.663, 7.295, 12.45], [3.804, 6.419, 7.635], [4.608, 0.813, 9.269], [6.772, 4.547, 13.207], [5.595, 2.077, 11.063], [8.884, 2.026, 6.305], [8.414, 7.812, 9.172], [9.402, 3.874, 8.214], [4.685, 5.792, 8.826], [0.396, 0.261, 6.18], [1.673, 4.444, 11.103], [5.271, 4.116, 13.707], [2.661, 4.949, 5.745], [9.754, 5.168, 9.119], [0.123, 4.007, 5.947], [10.489, 4.701, 13.222], [7.912, 1.662, 13.744], [6.68, 5.09, 11.683], [7.677, 7.324, 10.576], [7.172, 8.71, 6.628], [0.225, 4.156, 11.713], [2.856, 2.671, 9.953], [8.358, 9.813, 6.259], [4.127, 9.036, 6.134], [3.829, 6.07, 6.052], [2.122, 2.226, 5.752], [6.347, 6.594, 11.118], [4.061, 1.826, 10.488], [5.762, 9.239, 5.962], [9.451, 8.929, 9.637], [5.461, 7.532, 17.849], [7.378, 3.205, 18.243], [0.157, 9.686, 19.929], [3.866, 9.456, 22.01], [0.365, 5.575, 23.49], [2.113, 1.619, 23.114], [2.712, 10.136, 16.191], [7.362, 4.212, 22.02], [5.316, 6.093, 19.423], [2.114, 6.872, 23.118], [9.104, 5.622, 21.538], [7.366, 8.02, 23.545], [9.102, 0.371, 21.527], [0.364, 8.017, 23.541], [0.627, 8.926, 16.156], [0.364, 4.209, 22.016], [3.96, 9.933, 19.872], [9.081, 2.05, 17.685], [7.352, 1.745, 19.63], [5.617, 8.341, 21.729], [5.866, 4.547, 17.982], [2.113, 5.621, 21.535], [1.324, 6.995, 18.01], [0.245, 8.724, 18.208], [7.362, 2.767, 23.543], [7.364, 9.458, 22.01], [9.11, 3.095, 21.726], [8.864, 5.814, 19.477], [9.113, 8.342, 21.726], [0.363, 9.457, 22.012], [7.358, 0.325, 23.484], [0.217, 4.767, 19.725], [7.32, 8.393, 17.979], [8.944, 4.605, 17.736], [9.11, 1.621, 23.112], [5.612, 3.095, 21.729], [2.43, 0.78, 19.429], [5.615, 5.624, 21.537], [4.124, 1.918, 19.488], [2.091, 3.88, 18.309], [0.195, 3.391, 18.086], [5.8, 2.073, 17.457], [3.865, 0.322, 23.483], [2.116, 3.092, 21.724], [0.364, 2.765, 23.536], [9.098, 0.652, 19.406], [5.611, 0.372, 21.525], [3.864, 8.016, 23.541], [7.533, 4.353, 19.915], [2.114, 8.342, 21.726], [7.192, 6.971, 19.55], [5.616, 6.871, 23.123], [7.742, 3.263, 13.516], [4.106, 3.418, 18.027], [5.612, 1.618, 23.113], [9.087, 9.891, 17.78], [3.979, 4.462, 19.899], [0.356, 0.324, 23.483], [5.664, 0.484, 19.388], [9.219, 7.322, 18.128], [2.303, 5.733, 19.35], [7.379, 9.687, 19.829], [3.676, 7.044, 19.898], [6.236, 10.102, 17.559], [7.361, 5.575, 23.5], [9.113, 6.872, 23.122], [3.861, 2.764, 23.543], [3.864, 4.208, 22.017], [2.111, 0.369, 21.53], [0.84, 3.481, 15.923], [3.864, 5.574, 23.492], [1.582, 0.935, 15.208], [1.03, 4.773, 14.578], [1.458, 7.346, 16.213], [7.304, 5.788, 14.146], [3.637, 5.634, 17.696], [2.277, 2.421, 15.878], [9.819, 0.447, 15.834], [5.965, 0.746, 16.224], [2.752, 1.626, 17.396], [0.509, 6.183, 15.439], [3.078, 8.014, 16.043], [2.018, 9.838, 18.083], [4.274, 6.938, 16.752], [4.395, 0.38, 15.617], [7.389, 7.678, 16.029], [0.47, 1.764, 19.326], [8.846, 6.015, 15.859], [4.905, 6.094, 15.304], [6.318, 7.214, 14.658], [5.584, 8.788, 14.282]]}, "structure_after_r2SCAN": {"cell_angstrom": [10.5, 10.5, 29.0], "elements": "O O Si O O O O Si O O O Si O O O Si O Si Si O O O O O O O Si O Si Si O O O Si O O Si O Si O Si O O O O Si O O Si O Si O O O O Si O O Si O O Si Si O O Si Si O Si Si O O O Hf O Hf O Hf Hf Hf Hf Hf O O O O O Hf O O O O O O O Hf O Hf O Hf O Hf O O Hf O Hf O Hf O O O Hf O O O O Hf O O O O O Hf O Hf Hf O O O Hf O Hf O O O O Hf O Hf O O O O Al Al O O Al Ca Al O O O O Al O O O Ca O Al O", "tags": "0111011001111001111101001101100101010000011001100000110001111011000011011112221212222212111212112221222111221211112221221212112112111111222221211111111111111111111", "positions_angstrom": [[8.967, 6.445, 8.498], [1.276, 10.546, 12.41], [4.44, 5.058, 14.626], [5.159, 6.799, 10.014], [9.405, 0.626, 8.384], [9.597, 1.228, 13.57], [9.543, 4.715, 10.726], [9.169, 3.607, 6.629], [5.308, 5.463, 5.67], [7.655, 1.579, 15.173], [5.668, 9.934, 11.587], [5.122, 8.974, 12.745], [3.491, 9.116, 12.694], [7.286, 8.563, 8.262], [1.901, 3.538, 7.911], [10.594, 1.145, 12.209], [7.43, 0.37, 10.016], [2.149, 4.223, 9.459], [8.979, 10.492, 9.759], [2.737, 9.701, 10.147], [4.008, 9.13, 7.751], [3.707, 4.784, 9.509], [6.119, 5.39, 8.103], [0.86, 5.498, 9.171], [3.535, 1.081, 11.786], [7.236, 1.101, 12.575], [3.455, 10.267, 8.746], [0.368, 2.677, 11.987], [2.723, 10.202, 11.704], [6.698, 5.622, 6.551], [3.082, 10.198, 5.589], [9.732, 0.605, 11.009], [2.336, 0.606, 7.922], [6.44, 0.816, 11.196], [7.866, 4.524, 6.204], [3.018, 5.324, 13.97], [9.377, 0.523, 6.757], [7.292, 7.122, 6.195], [1.704, 3.716, 6.308], [3.676, 7.601, 5.455], [1.979, 0.696, 6.327], [4.038, 3.955, 15.796], [5.733, 7.442, 12.445], [3.804, 6.419, 7.635], [4.608, 0.813, 9.269], [7.035, 4.773, 13.14], [5.605, 2.207, 10.96], [8.884, 2.026, 6.305], [8.414, 7.812, 9.172], [9.402, 3.874, 8.214], [4.685, 5.792, 8.826], [0.396, 0.261, 6.18], [1.752, 4.535, 11.103], [5.595, 4.337, 13.779], [2.661, 4.949, 5.745], [9.754, 5.168, 9.119], [0.123, 4.007, 5.947], [10.656, 4.959, 13.197], [8.069, 1.9, 13.634], [6.739, 5.216, 11.623], [7.667, 7.409, 10.575], [7.172, 8.71, 6.628], [0.304, 4.292, 11.713], [2.798, 2.66, 9.967], [8.358, 9.813, 6.259], [4.127, 9.036, 6.134], [3.829, 6.07, 6.052], [2.122, 2.226, 5.752], [6.331, 6.7, 11.089], [4.068, 1.875, 10.44], [5.762, 9.239, 5.962], [9.449, 8.932, 9.661], [5.764, 8.042, 17.637], [7.682, 3.759, 18.116], [0.485, 10.246, 19.778], [4.194, 10.082, 21.866], [0.692, 6.201, 23.346], [2.441, 2.246, 22.969], [2.985, 10.621, 16.027], [7.689, 4.838, 21.876], [5.622, 6.67, 19.26], [2.442, 7.498, 22.974], [9.432, 6.248, 21.394], [7.694, 8.646, 23.401], [9.43, 0.998, 21.383], [0.692, 8.644, 23.396], [0.92, 9.451, 16.006], [0.692, 4.835, 21.871], [4.287, 10.5, 19.734], [9.384, 2.594, 17.568], [7.661, 2.327, 19.51], [5.945, 8.968, 21.585], [6.162, 5.082, 17.862], [2.441, 6.247, 21.39], [1.612, 7.524, 17.836], [0.553, 9.273, 18.049], [7.689, 3.393, 23.398], [7.691, 10.084, 21.866], [9.438, 3.722, 21.582], [9.182, 6.382, 19.316], [9.441, 8.968, 21.582], [0.691, 10.083, 21.867], [7.686, 0.951, 23.34], [0.531, 5.357, 19.597], [7.627, 8.882, 17.756], [9.256, 5.153, 17.592], [9.437, 2.248, 22.968], [5.94, 3.722, 21.584], [2.734, 1.315, 19.266], [5.943, 6.25, 21.392], [4.416, 2.478, 19.384], [2.401, 4.418, 18.231], [0.514, 3.942, 17.968], [6.09, 2.582, 17.371], [4.193, 0.948, 23.339], [2.443, 3.719, 21.579], [0.692, 3.391, 23.391], [9.389, 1.194, 19.254], [5.939, 0.999, 21.38], [4.192, 8.643, 23.396], [7.853, 4.937, 19.772], [2.442, 8.968, 21.582], [7.502, 7.543, 19.365], [5.943, 7.497, 22.979], [8.032, 3.504, 13.362], [4.399, 3.959, 17.928], [5.94, 2.244, 22.969], [9.396, 10.429, 17.627], [4.297, 5.058, 19.772], [0.684, 0.951, 23.339], [5.983, 1.05, 19.252], [9.538, 7.875, 17.979], [2.614, 6.313, 19.197], [7.714, 10.275, 19.7], [3.988, 7.635, 19.716], [6.542, 10.606, 17.453], [7.688, 6.201, 23.356], [9.44, 7.499, 22.978], [4.188, 3.391, 23.398], [4.192, 4.835, 21.873], [2.439, 0.996, 21.386], [1.133, 4.005, 15.847], [4.192, 6.201, 23.348], [1.854, 1.462, 15.092], [1.34, 5.217, 14.403], [1.739, 7.866, 16.035], [7.586, 6.062, 14.007], [3.925, 6.172, 17.554], [2.545, 2.921, 15.787], [10.108, 1.019, 15.739], [6.219, 1.251, 16.148], [3.024, 2.145, 17.297], [0.874, 6.681, 15.206], [3.361, 8.508, 15.872], [2.35, 10.338, 17.937], [4.56, 7.439, 16.563], [4.679, 0.858, 15.508], [7.712, 8.031, 15.852], [0.78, 2.312, 19.191], [9.208, 6.42, 15.6], [5.167, 6.47, 15.18], [6.601, 7.499, 14.509], [5.787, 9.042, 14.215]]}, "run_times": ["melt and quench of 2 cells with the learned potential PET-MAD, 64 runs (163 atoms): 1,989 to 5,285 s each on 4 vCPUs (AMD EPYC, Intel Xeon).", "r²SCAN relaxation, 127 runs (163 atoms): 100 to 832 s each on 16 vCPUs (AMD EPYC, Intel Xeon).", "HSE06 single point, 4 runs (163 atoms): 403 to 799 s each on 16 vCPUs (AMD EPYC, Intel Xeon)."]}